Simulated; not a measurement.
{"formula": "Y8GeAs4S3", "space_group": "R-3m", "property": "relaxed structure and formation energy", "method": {"name": "r²SCAN", "program": "dft", "known_error": "On compounds other than oxides and halides in our tests, it missed measured formation enthalpies by 0.06 eV per atom and volumes by 1.6% on average. Its competing phases and elements may have used any of our builds. Put on one zero, their energies agreed within 0.13 meV per atom in nine of ten, but about one magnetic run in fifty ended in another state."}, "notes": ["A learned potential took the relaxation's first steps, and DFT finished it. No distortion of lower symmetry was looked for, except any that an order of spins or orbitals brings, so the crystal may be unstable against one.", "The hull is built from a list of measured and predicted phases of these elements, in the same method. Most of those were relaxed by a learned potential and then loosely by DFT, which in a few left the potential's cell as it was.", "In our tests the cohesive energies of 22 transition metals missed by 0.4 eV per atom on average, and a compound carries its elements' errors in proportion.", "The states at the Fermi level are averaged over about 0.1 eV.", "A label such as Y1 counts that element's sites, in the structure's order.", "The formation energy is relative to hcp Y (ferromagnetic in r²SCAN, unlike the real metal; the moments lower that metal by about 40 meV per Y atom), diamond Ge, black As (not its usual form) and orthorhombic S₈.", "Our list of phases has no other structure of this formula, so none was compared."], "structure": {"cell": {"a": 8.112, "c": 19.833}, "sites": [["Y", "6c", 0, 0, 0.2491], ["Y", "18h", 0.1654, 0.8346, 0.0829], ["Ge", "3a", 0, 0, 0], ["As", "3b", 0, 0, 0.5], ["As", "9d", 0.5, 0, 0.5], ["S", "9e", 0.5, 0, 0]], "relaxed_in": "r²SCAN", "before_relaxation": {"source": "a calculated one from the Alexandria database", "space_group": "R-3m", "cell": {"a": 8.127, "c": 19.859}, "sites": [["Y", "6c", 0, 0, 0.2494], ["Y", "18h", 0.166, 0.834, 0.0827], ["Ge", "3a", 0, 0, 0], ["As", "3b", 0, 0, 0.5], ["As", "9d", 0.5, 0, 0.5], ["S", "9e", 0.5, 0, 0]]}}, "values": {"formation_energy_eV_per_atom": -1.936, "energy_above_hull_meV_per_atom": 9, "cohesive_energy_eV_per_atom": 5.51, "band_gap_eV": 0.0, "states_at_fermi_level_per_eV_per_atom": 0.21, "unenhanced_sommerfeld_coefficient_mJ_per_K2_per_mol_of_atoms": 0.5, "density_g_per_cm3": 5.2, "volume_Å3_per_atom": 23.54, "magnetic_order": "none", "dimensions_of_bonding": 3, "is_polar": false, "nearest_neighbours_Å": {"Y–Ge": 2.85, "Y–As": 2.86, "Y–S": 2.87}, "neighbours": {"Y1": "3 As at 2.86 Å and 3 S at 2.88 Å [YAs₃S₃ octahedron]", "Y2": "1 Ge at 2.85 Å, 3 As (2 at 2.86 and 1 at 2.89 Å) and 2 S at 2.87 Å", "Ge": "6 Y at 2.85 Å [octahedron]", "As1": "6 Y at 2.89 Å", "As2": "6 Y at 2.86 Å", "S": "6 Y (4 at 2.87 and 2 at 2.88 Å)"}, "lowest_mixture_of_other_formulas": [{"formula": "Y5As4S", "space_group": "I4/m", "share_of_atoms": 0.625, "formation_energy_eV_per_atom": -1.945, "structure_is_by_analogy": true}, {"formula": "Y3GeS2", "space_group": "Immm", "share_of_atoms": 0.375, "formation_energy_eV_per_atom": -1.944, "structure_is_by_analogy": true}], "energy_above_that_mixture_meV_per_atom": 9}, "notes_on_the_results": {"notes": ["Through its 3 As and 3 S, Y1 shares edges with 12 Y, and corners with 6 Y (Y–As/S–Y 180°). Through its 3 As and 2 S, Y2 shares edges with 8 Y, and corners with 9 Y (Y–As/S–Y 89 to 180°). That count leaves out Ge.", "No lower state came from starting with parallel spins."]}, "run_times": {"relaxation_and_ground_state": ["The learned potential PET-MAD, first guess at the structure, which DFT may not use (16 atoms): 10 s on 4 vCPUs (AMD EPYC).", "r²SCAN single point, 2 runs (16 atoms): 17 s (3×3×3 k-mesh, spin-polarised) and 17 s (108 k-points, light settings) on 4 vCPUs (AMD EPYC).", "r²SCAN single point, 3 runs (16 atoms): from 9 s (108 k-points, spin-polarised, light settings) to 14 s (8×8×8 k-mesh) on 16 vCPUs (AMD EPYC), summing to 33 s.", "r²SCAN relaxation (16 atoms, 5×5×5 k-mesh, 4 steps): 12 s on 16 vCPUs (AMD EPYC).", "r²SCAN single point with band energies (16 atoms, 5×5×5 k-mesh, bands at 65 k-points): 15 s on 16 vCPUs (AMD EPYC).", "Together these used 19 vCPU-minutes."]}}